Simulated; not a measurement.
{"formula": "LiZnSb", "space_group": "P6_3mc", "property": "shifts of the vibrations at Γ with pressure", "method": {"name": "harmonic modes at Γ, from force constants by perturbation theory in r²SCAN, in cells with 2% less and more volume, with the shape and atoms relaxed", "program": "The DFT code, with our own scripts for the modes and their slopes", "known_error": "In our tests on 14 insulators without moments, half of 62 measured slopes, all under 10 cm⁻¹ per GPa, were met within 0.4, and nine in ten within 1.1."}, "notes": ["A Grüneisen parameter is −d ln ν/d ln V, and a slope is that times the frequency over the bulk modulus, both at zero pressure and 0 K.", "In our tests, two codes' Grüneisen parameters differed by up to 0.15 for lines above 170 cm⁻¹, and mostly by up to 0.4 for those from 90 to 150, and none under 90 was compared. For a line near 90 cm⁻¹ that pressure softens fast, they were −5.9 and −4.4.", "Polar modes are taken at their transverse frequencies.", "The values leave out spin–orbit coupling.", "The remaining notes are on the crystal's structure and ground state.", "With spin–orbit coupling a gap in r²SCAN is usually too narrow, so it needn't be nearer the real one than the gap without."], "caution": "The crystal's structure or ground state is in some doubt; see the notes after the results.", "values": {"highest_mode_slope_cm-1_per_GPa": 5.7, "highest_mode_gruneisen_parameter": 1.12, "least_gruneisen_parameter_of_modes_from_50_cm-1": 0.5, "modes": [{"frequency_cm-1": 65, "symmetry": "E2", "allowed_in": "Raman", "gruneisen_parameter": 0.5, "slope_cm-1_per_GPa": 0.7, "kinetic_energy_and_motion": "Sb 66%, Zn 34%"}, {"frequency_cm-1": 125, "symmetry": "B1", "allowed_in": "neither Raman nor infrared", "gruneisen_parameter": 1.2, "slope_cm-1_per_GPa": 2.8, "kinetic_energy_and_motion": "Zn 59%, Sb 36%"}, {"frequency_cm-1": 146, "symmetry": "B1", "allowed_in": "neither Raman nor infrared", "gruneisen_parameter": 2.2, "slope_cm-1_per_GPa": 6.2, "kinetic_energy_and_motion": "Sb 64%, Zn 34%; stretches Zn–Sb"}, {"frequency_cm-1": 148, "symmetry": "A1", "allowed_in": "Raman and infrared", "gruneisen_parameter": 2.9, "slope_cm-1_per_GPa": 8.3, "kinetic_energy_and_motion": "Li 95%"}, {"frequency_cm-1": 158, "symmetry": "E2", "allowed_in": "Raman", "gruneisen_parameter": 2.1, "slope_cm-1_per_GPa": 6.3, "kinetic_energy_and_motion": "Zn 51%, Sb 29%, Li 20%; stretches Zn–Sb"}, {"frequency_cm-1": 159, "symmetry": "A1", "allowed_in": "Raman and infrared", "gruneisen_parameter": 1.7, "slope_cm-1_per_GPa": 5.3, "kinetic_energy_and_motion": "Zn 66%, Sb 33%; stretches Zn–Sb"}, {"frequency_cm-1": 172, "symmetry": "E1", "allowed_in": "Raman and infrared", "gruneisen_parameter": 1.95, "slope_cm-1_per_GPa": 6.5, "kinetic_energy_and_motion": "Zn 52%, Sb 37%; stretches Zn–Sb"}, {"frequency_cm-1": 216, "symmetry": "E2", "allowed_in": "Raman", "gruneisen_parameter": 2.15, "slope_cm-1_per_GPa": 9.0, "kinetic_energy_and_motion": "Li 80%"}, {"frequency_cm-1": 228, "symmetry": "E1", "allowed_in": "Raman and infrared", "gruneisen_parameter": 1.91, "slope_cm-1_per_GPa": 8.5, "kinetic_energy_and_motion": "Li 86%"}, {"frequency_cm-1": 262, "symmetry": "B1", "allowed_in": "neither Raman nor infrared", "gruneisen_parameter": 1.12, "slope_cm-1_per_GPa": 5.7, "kinetic_energy_and_motion": "Li 92%"}], "bulk_modulus_GPa": 51, "percent_change_of_axes_for_1_percent_of_volume": {"a": 0.31, "c": 0.38}}, "structure": {"cell": {"a": 4.42, "c": 7.171}, "sites": [["Li", "2a", 0, 0, 0], ["Zn", "2b", "1/3", "2/3", 0.167], ["Sb", "2b", "1/3", "2/3", 0.7844]], "relaxed_in": "r²SCAN", "starting_structure": "a calculated one from the Materials Project"}, "ground_state": {"method": "r²SCAN", "program": "dft", "energy_above_hull_meV_per_atom": 0, "magnetic_order": "none"}, "notes_on_the_results": {"notes": ["A separate calculation of its harmonic spectrum, by frozen waves, found no imaginary mode at its own wavevectors.", "The remaining notes are on the crystal's structure and ground state.", "Without spin–orbit coupling, a narrow gap in r²SCAN of a compound of Sb, Te, Hg or Tl can be too wide as well as too narrow."]}, "run_times": {"this_property": ["r²SCAN relaxation in a fixed cell, 5 runs (6 atoms, 486 k-points): from 11 s (1 step) to 19 s (3 steps) on 4 vCPUs (AMD EPYC), summing to 79 s.", "r²SCAN DFPT Γ-point phonons with their ground state, 3 runs (6 atoms, 245 k-points): 14 to 19 s each on 16 vCPUs (Intel Xeon), summing to 50 s.", "Together these used 19 vCPU-minutes."]}}